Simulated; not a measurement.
{"formula": "TlUO2(HSeO3)(SeO3)", "space_group": "P2_1/c", "property": "spin–orbit splittings at the band edges", "method": {"name": "r²SCAN with spin–orbit coupling", "program": "dft", "known_error": "In our tests on 11 semiconductors with no atom heavier than tellurium, r²SCAN's split-off energies were typically 5% under the measured ones (in Carrier and Wei, arXiv:cond-mat/0403409), while its gaps are usually too narrow, and its spin splittings have had only one test against measurement (Sakano et al., arXiv:1205.3005)."}, "notes": ["The bands, and so the gap, were made self-consistent with spin–orbit coupling, with no atom moved.", "The crystal has an inversion, which with time reversal keeps every level twofold, so no band's spins are split.", "Coordinates of k are in the reciprocal axes of the conventional cell.", "The remaining notes are on the crystal's structure and ground state.", "Where empty 5f levels set the gap, that in r²SCAN can be far narrower than a hybrid functional's, and we haven't tested it against measurement.", "With spin–orbit coupling a gap in r²SCAN is usually too narrow, so it needn't be nearer the real one than the gap without."], "caution": "The crystal's structure or ground state is in some doubt; see the notes after the results.", "structure": {"cell": {"a": 8.458, "b": 10.281, "c": 12.395, "beta": 126.98}, "sites": [["Tl", "4e", 0.232, 0.0559, 0.453], ["U", "4e", 0.3098, 0.7106, 0.6849], ["H", "4e", 0.0866, 0.1502, 0.8278], ["Se", "4e", 0.2115, 0.1222, 0.0961], ["Se", "4e", 0.3069, 0.03, 0.8164], ["O", "4e", 0.0479, 0.1996, 0.9457], ["O", "4e", 0.1032, 0.1355, 0.756], ["O", "4e", 0.1763, 0.5974, 0.215], ["O", "4e", 0.2089, 0.5313, 0.5419], ["O", "4e", 0.3098, 0.6093, 0.8032], ["O", "4e", 0.3217, 0.6967, 0.0673], ["O", "4e", 0.3851, 0.1025, 0.7346], ["O", "4e", 0.4268, 0.1752, 0.1279]], "relaxed_in": "r²SCAN", "starting_structure": "a measured one from the Crystallography Open Database"}, "values": {"r²SCAN_gap_without_the_coupling_eV": 2.42, "r²SCAN_gap_with_the_coupling_eV": 2.16, "valence_top_at": "near k = (0.27, 0.06, −0.58)", "conduction_bottom_at": "near k = (0, 0.33, 0)", "valence_spin_splitting_meV": 0, "valence_spin_splitting_coefficient_α_eV_Å": 0, "conduction_spin_splitting_meV": 0, "conduction_spin_splitting_coefficient_α_eV_Å": 0}, "ground_state": {"method": "r²SCAN", "program": "dft", "energy_above_hull_meV_per_atom": 0, "magnetic_order": "none"}, "notes_on_the_results": {"notes": ["Without the coupling, neither edge is a threefold level that lies clear of the other bands, so no split-off energy is given.", "The remaining notes are on the crystal's structure and ground state.", "The ground state's band edges weren't searched for again with spin–orbit coupling, so its gap with that may be too wide."]}, "run_times": {"this_property": ["r²SCAN+SOC single point with band energies (52 atoms, 12 k-points, with a search for the band edges over many further k-points): 80 s on 16 vCPUs (AMD EPYC)."]}}